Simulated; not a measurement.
{"film": "Ir", "face": "Ir(111)", "precursor": "Ir(hfac)(CO)2", "co_reactants": ["H2O2"], "abbreviations": {"Hhfac": "hexafluoroacetylacetone (enol), C5H2O2F6", "hfac": "hexafluoroacetylacetonate, C5HO2F6"}, "about": "A calculated cycle of thermal atomic layer deposition (ALD), in growth on one face of the film itself, so it says nothing of nucleation on another material. Its values are calculated, and use a measurement only where they say so. The precursor and the process may never have been tried, and volatility wasn't calculated. * marks an adsorbed species, (g) a gas and (s) a solid. Formulas show which atoms are joined, and no multiple bonds.", "caveat": "In rev-vdW-DF2's tests of this slab with Cl, CO and an adatom, a finer k-mesh than the energies' moved an energy of adsorption by up to 0.02 eV (1.0%), a wider cell (where the site was the same) by 0.05 eV (2.3%), and more held layers by 0.06 eV (2.9%), where the percentages are of those energies' mean size.", "series": ["Thermal ALD on Ir(111) with H2O2, in which the metal's precursor changes", "Thermal ALD on Ir(111) from Ir(hfac)(CO)2, in which the co-reactant changes", "Thermal ALD from Ir(hfac)(CO)2 and H2O2, in which the film or its face changes"], "conditions": "Ir(hfac)(CO)2 at 10 Pa for 2 s, then H2O2 at 100 Pa for 10 s, each followed by 5 s in vacuum.", "method": {"slab": "The slab was cut from the crystal at rev-vdW-DF2's lattice (a = 3.859 Å), and is 11.1 Å thick, with its lowest 67% of atoms held.", "dft": "Plane-wave PAW DFT in our DFT code. Each adsorbed fragment and each step was calculated alone on a slab about 11 to 14 Å wide. Learned potentials proposed poses and paths, and rev-vdW-DF2 gave the structures and the adsorbates' harmonic vibrations. r²SCAN+rVV10, optB88-vdW and RPBE are single points on those. optB88-vdW is close kin to rev-vdW-DF2, so their agreement shows little. RPBE has no dispersion, and can leave a molecule unbound on those structures, which acts as a false barrier to its landing, so its kinetics means little for bulky precursors.", "network": "The steps were listed by rule: the loss of each ligand, the scissions of small fragments, chosen transfers of H and of ligands, and the ways to volatile products. A step outside that list may be faster. A metal complex or silane that any of our cycles doses is taken only in the pose in which it lands, even where a step makes it on the face. Some have a form that is lower by 0.2 to about 2 eV, so such a step can be far too slow. A larger ligand breaks down only by the one or two routes that a rough search with the learned potential PET-MAD found easiest, and takes H in one order. That choice matters: for one Ru precursor, adding other cycles' carbon fragments cut the growth 7 to 600 times, and the precursor's own deposition thousands of times.", "rates": "Harmonic transition-state theory, on the adsorbates' own modes less a saddle's lowest, with those under 50 cm⁻¹ raised to that, and ideal gases with their full entropy. There's no tunnelling, and equivalent paths count once. Diffusion and a molecule's landing in its adsorbed state are assumed to have no barrier. An atom joins or leaves a solid, with no barrier, as a bare adatom. On a flat face a lone one usually lies well above the solid, so the last ligand may leave more easily at a real step or island. A metal atom can also do so with one of the face's O, as at a kink, and in a further run with one halogen. Either can give etching, which may or may not be real. Where DFT's layers of a compound film's own elements, or of Al or Zn, gather into islands, atoms also pass straight between those and the solids, which can speed etching as well as growth, though a step's values are a lone adatom's. Other atoms first have to leave theirs.", "simulation": "Our own mean-field rate equations, with 15 sites a nm² and nothing fitted to measurements, ran from the clean face for up to 100 cycles. Residues can go on building up for thousands, so even a growth that isn't marked as still changing may later fall, or stop. By-products never return, one with a metal, Si or B but no C or H leaves no faster than its vapour pressure in that functional allows (where it isn't also a reactant, and the calculated solids and 100 Pa of O2 can make it up; RPBE's is often many powers of ten above the others', and can give false etching), and the face keeps its structure. In a cycle, residues stay on top and block the face, and a solid that their chemical potentials favour is only noted. The precursor was also run by itself, on the steps that all its cycles on this face share, and once more with its metal's carbides, nitrides, oxides and phosphides free to grow and one atomic layer of the film within reach. Any carbon of its own can also become graphite, with no barrier, in a third such run, and in no other. In those three its own O, and its N except on a nitride, are crowded as its other fragments are. No other solid has a surface of its own, so the model can miss the growth of an oxide that ends a real window. The cycles ended sooner only where they repeated exactly, or were very slow to integrate. Any others are marked as still changing if their deposit varied by over 5% plus 0.005 atoms a nm² in the last 30, unless they swing. A swing's mean can depend on the time steps. Bare foreign adatoms that are under 1e-20 a site name no solid, unless the face also holds islands of them, or bare carbon chains.", "crowding": "A fragment's binding weakens as in DFT's layers of it, or of one with the same two or more atoms other than H, and steeply beyond the densest, which a small cell can make too sharp for a large ligand. Any other, and NH3, is raised by the layer's spreading pressure times its van der Waals footprint, and if it's volatile by at most its binding. Any attraction in DFT's layers is left out, unless single atoms gather into islands. A gas with a calculated vapour pressure counts as volatile above 1e-4 Pa, a sharp switch that can itself start or stop the growth. Only this cycle's own layers lend their curves, so another cycle on this face may crowd the same fragment differently. A molecule that may lie on top of the layer takes almost no room, so one that evaporates slowly can pile up past a layer. A metal complex's saddle is raised as its reactants are, and any other by the mean of its two sides. There are no hydrogen bonds between unlike species, so NH3 and H2O are hindered too much. In 5678 of our rev-vdW-DF2 calculations of a fragment or a saddle in a layer of another, made after this rule was chosen, the mean rise was 0.52 eV, and 0.80 eV by this rule, whose mean error was 0.50 eV (77% of the rises' mean size). 40% of those layers were of O, CO, Cl or F, and 75% on pure metals. A full layer can jam, since a step's products need their whole size in it, which can give a false lack of growth. Growth can be very sensitive to those sizes: making one residue 7% smaller cut one cycle's a hundredfold, and giving fragments that differ only in H their own sizes, in place of one, moved some onsets by over 200 K, in several functionals alike. The model also assumes that H crowds only H, that bare metal atoms crowd only each other, that a co-reactant's own O, N, halogen, Si, B, Al or Zn species crowd only each other (but for O beside a halide or oxide precursor), and that all the rest crowd each other. In DFT's layers those groups do crowd each other. The assumption stands in for a real layer's defects and for reactions on top of it, so the groups' amounts can add up to more than a real face holds. One further run has a single group. Where a layer was calculated in two cells, and its lone fragment binds more strongly in the wider one than in the narrower, that gain is left out, as is any smaller repulsion."}, "checks_against_measurements": ["This model missed our pass mark against published processes (70% of each outcome right, and temperatures within 50 K, better than guessing their median and 75% in order). So did an earlier version, whose cases guided its changes. It ran at its own doses, on flat faces, and is fitted to no case, but wasn't built blind to any. Growth counted, self-limited or not, at any temperature that the paper tried, unless one foreign solid stayed favoured. The figures are rev-vdW-DF2's. Its new cases are too few for a pass. Of 6 processes that grew the metal, it grew it in 3, but all of those are just old cases with one more dose. In 6 that grew an oxide or a nitride, it grew no metal, but nothing else either. For 7 precursors, its temperatures of decomposition were a mean 219 K from the published ones (42% of the absolute temperature; +162 K with its sign), or 120 K (23%; +40 K) if their carbon can become graphite, against 85 K for guessing their median. Many of the published ones are only upper bounds, and one is disputed. On the old cases, which are no test of the changes, it grew the metal in 19 of the 24 that did (RPBE in 4, and rev-vdW-DF2 in 2 if every adsorbate crowds every other), and wrongly in 3 of the 11 that didn't. It was off by 78 K (16%; +58 K) in 18 lowest reported temperatures of growth, against 47 K for guessing, and by 267 K (50%; +255 K) in 8 of decomposition, or 126 K (24%; +37 K) with graphite, against 86 K. Temperatures outside 50 to 650 °C count as those ends, and without graphite 9 of the 15 precursors didn't decompose below 650 °C. Most of the processes that grew the metal burn the ligands of Ru, Rh or Ir, and none confirms the model's growth from a chloride, or of a silicide or an aluminide.", "Against the tabulated enthalpies of 26 whole reactions of 12 precursors (halides, carbonyls and RuO₄), for each molecule of precursor, the mean absolute error was 1.57 eV (47% of the mean size) in rev-vdW-DF2, 1.59 (47%) in r²SCAN+rVV10, 1.94 (57%) in optB88-vdW and 1.76 (52%) in RPBE. Every one was too far uphill in every method, so the methods' spread doesn't show this error. VASP repeated three of them in all but RPBE, and was a further 0.05 to 0.36 eV uphill (2% to 13% of the error). In rev-vdW-DF2, 93 differences between them of over 0.3 eV (5.1 on average) were 15% off, and 95% had the right sign. So rev-vdW-DF2 missed our pass mark (0.5 eV and 15%). For 3 that burn two precursors' ligands, the mean absolute error was 5.53 eV (8.9% of the mean size) in rev-vdW-DF2, 4.46 (7.1%) in r²SCAN+rVV10, 5.67 (9.1%) in optB88-vdW and 4.88 (7.8%) in RPBE. So rev-vdW-DF2 missed our pass mark (the same).", "Against 15 barriers of small molecules on Ru, Rh, Ir and NiAl, derived from measurements (three are those of functionals that match molecular beams, one of them RPBE), the mean absolute error was 0.41 eV (46% of the mean size) in rev-vdW-DF2, 0.50 (55%) in r²SCAN+rVV10, 0.35 (39%) in optB88-vdW and 0.16 (18%) in RPBE. On average rev-vdW-DF2 put the 7 from the gas 0.56 eV (77%) too low, the 5 splittings on the surface 0.29 eV (31%) too low and the 3 recombinations 0.28 eV (22%) too high. In rev-vdW-DF2, 29 differences between them of over 0.2 eV (0.87 on average) were 58% off, and 86% had the right sign. So rev-vdW-DF2 missed our pass mark (0.2 eV and 25%, with differences under 50% off and 85% right in sign). RPBE met it. Trends between faces are barely tested. No measured case had a halogen, a precursor or a large ligand, or was on Mo or a silicide.", "Against 9 binding energies of H, O and small molecules on Ru, Rh and Ir, derived from measurements, the mean absolute error was 0.33 eV (29% of the mean size) in rev-vdW-DF2, 0.49 (43%) in r²SCAN+rVV10, 0.33 (29%) in optB88-vdW and 0.29 (25%) in RPBE. In rev-vdW-DF2, all of them were too strong. RPBE's error is mostly that of NH₃ and two alkanes, which it binds too weakly or not at all. In rev-vdW-DF2, 7 differences between them of over 0.2 eV (0.61 on average) were 25% off, and 100% had the right sign. So rev-vdW-DF2 missed our pass mark (0.2 eV and 25%, with differences under 50% off and 85% right in sign). Trends between faces are barely tested. No measured case had a halogen, a precursor or a large ligand, or was on Mo or a compound."], "this_network": {"fragments": 78, "steps": {"with a saddle": 132, "with no saddle on their lowest proposed path": 1, "with an estimated top": 4, "dropped, since a fragment of theirs falls apart by itself": 1, "left out for want of a value": 2}, "layers": 12, "left_out": ["CH3CH* + O* → CH3C* + OH*", "OOH* → O2* + H*"]}, "how_steps_are_given": "Each functional's list is the reaction energy and the barrier (electronic, in eV), and log10 of the rate constant per second at 200, 300 and 400 °C. All are for the bare face, and count from reactants that lie apart, so crowding changes them. A rate is the constant times each reactant's coverage, and a landing's is for one site at its dose's pressure. The bonds and the prefactor are rev-vdW-DF2's, and the prefactor goes with the electronic barrier at 300 °C. The lists of fastest steps rank only scissions, chosen transfers and desorption, and not additions or most other reverse steps, which may be faster.", "cycle": {"simulation": "rev-vdW-DF2's at 325 °C", "outcome": "self-limited growth", "its last cycle's balance for each Ir atom, to two figures, without traces but with side reactions, which an endless supply of gas can make huge": "1.1 Ir(hfac)(CO)2(g) + 20 H2O2(g) → Ir(s) + 0.053 IrO3(g) + 0.069 CF3CHO(g) + 0.43 CF2O(g) + 6.4 CO2(g) + 0.41 CO(g) + 0.29 H2(g) + 6.3 O2(g) + 17 H2O(g) + 5.2 HF(g)", "route": "One closed route along that cycle's net flows, for one unit of Ir. Others run beside it, so its net reaction needn't be the balance.", "net": {"reaction": "Ir(hfac)(CO)2(g) + 15/2 H2O2(g) → Ir(s) + 7 CO2(g) + 5 H2O(g) + 6 HF(g)", "electronic energy, and free energy at 200, 300 and 400 °C with each gas at 1 bar, in eV": {"rev-vdW-DF2": [-26.09, -32.67, -33.95, -35.23], "r²SCAN+rVV10": [-26.48, -33.06, -34.34, -35.62], "optB88-vdW": [-25.97, -32.55, -33.84, -35.11], "RPBE": [-27.64, -34.22, -35.5, -36.78]}, "agreement": "The functionals agree on the sign at 300 °C, where they differ by up to 1.66 eV, or 5% of its mean size.", "by_other_methods": {"about": "Enthalpy at 298 K, partly from measurement. The gases and the solid's free atoms are in each method, in Gaussians, with rev-vdW-DF2's vibrations. The atoms condense by their elements' measured enthalpies of sublimation (CRC Handbook, 2000), and a compound forms from its elements in rev-vdW-DF2. It has no spin–orbit coupling, whose lowering of a heavy atom would put deposition further downhill. No rate or simulation uses it. Against the tabulated enthalpies of 12 reductions of gaseous halides and oxides by H₂, the mean absolute error was 0.46 eV (20% of the mean size) in ωB97M-V, 0.55 (23%) in ωB97M(2) and 0.35 (15%) in CCSD(T). So ωB97M-V missed our pass mark (0.5 eV and 15%). On the 26 reactions by which the slabs' methods were checked, the mean absolute error was 0.72 eV (21% of the mean size) in ωB97M-V, 0.85 (25%) in ωB97M(2) and 0.32 (9.4%) in CCSD(T). On the 3 that burn ligands, the mean absolute error was 1.68 eV (2.7% of the mean size) in ωB97M-V, 1.68 (2.7%) in ωB97M(2) and 0.32 (2.1%) in CCSD(T) (on the 1 that gave a value). No scored case had Rh or Ir.", "enthalpy_at_25_°C_eV": {"CCSD(T)": -27.8, "ωB97M-V": -27.32, "ωB97M(2)": -27.4}}}, "doses": [{"dose": "Ir(hfac)(CO)2", "sum": "Ir(hfac)(CO)2(g) + 7/2 O* → Ir(s) + CC(CF3)O* + CF3C(O)O* + 2 CO2(g) + 1/2 H2O(g)", "steps": [{"step": "Ir(hfac)(CO)2(g) → Ir(hfac)(CO)2*", "rev-vdW-DF2": [-2.85, 0.0, 3.6, 3.5, 3.5], "r²SCAN+rVV10": [-3.62, 0.0, 3.6, 3.5, 3.5], "optB88-vdW": [-2.84, 0.0, 3.6, 3.5, 3.5], "RPBE": [-0.07, 0.0, -2.3, -2.4, -2.4]}, {"step": "Ir(hfac)(CO)2* → Ir(hfac)(CO)* + CO*", "rev-vdW-DF2": [-0.17, 0.32, 9.6, 10.3, 10.7], "r²SCAN+rVV10": [-0.23, 0.28, 10.1, 10.6, 11.0], "optB88-vdW": [-0.2, 0.3, 9.8, 10.4, 10.8], "RPBE": [-0.38, 0.22, 10.6, 11.1, 11.4], "bonds_at_the_saddle": "Ir–C 2.92 Å", "log10_prefactor": 13.1}, {"step": "Ir(hfac)(CO)* → Ir(hfac)* + CO*", "rev-vdW-DF2": [-0.08, 0.44, 8.3, 9.2, 9.9], "r²SCAN+rVV10": [0.15, 0.65, 6.2, 7.4, 8.3], "optB88-vdW": [-0.07, 0.43, 8.5, 9.4, 10.0], "RPBE": [-1.31, 0.0, 13.0, 13.1, 13.1], "bonds_at_the_saddle": "Ir–C 2.72 Å", "log10_prefactor": 13.1}, {"step": "Ir(hfac)* + O* → IrO(hfac)*", "rev-vdW-DF2": [0.03, 0.71, 5.3, 6.7, 7.6], "r²SCAN+rVV10": [-0.26, 0.77, 4.7, 6.1, 7.1], "optB88-vdW": [0.08, 0.7, 5.4, 6.7, 7.6], "RPBE": [1.52, 1.52, -4.3, -1.5, 0.5], "bonds_at_the_saddle": "Ir–O 2.47 Å", "log10_prefactor": 12.9}, {"step": "IrO(hfac)* → IrO* + hfac*", "rev-vdW-DF2": [-0.57, 0.5, 8.9, 9.8, 10.5], "r²SCAN+rVV10": [-0.58, 0.67, 7.0, 8.3, 9.2], "optB88-vdW": [-0.52, 0.44, 9.4, 10.3, 10.9], "RPBE": [-0.91, 0.0, 13.0, 13.1, 13.1], "bonds_at_the_saddle": "Ir–O 2.25 Å", "log10_prefactor": 14.2}, {"step": "hfac* → CHC(CF3)O* + CF3CO*", "rev-vdW-DF2": [-0.39, 0.44, 8.8, 9.6, 10.2], "r²SCAN+rVV10": [-0.33, 0.55, 7.6, 8.6, 9.3], "optB88-vdW": [-0.39, 0.38, 9.4, 10.1, 10.6], "RPBE": [-1.02, 0.1, 12.4, 12.6, 12.7], "bonds_at_the_saddle": "C–C 2.14 Å", "log10_prefactor": 13.5}, {"step": "CHC(CF3)O* → CC(CF3)O* + H*", "rev-vdW-DF2": [0.11, 0.6, 8.2, 9.1, 9.7], "r²SCAN+rVV10": [-0.02, 0.49, 9.4, 10.1, 10.5], "optB88-vdW": [0.19, 0.71, 7.1, 8.2, 8.9], "RPBE": [0.34, 0.85, 5.6, 6.9, 7.9], "bonds_at_the_saddle": "C–H 1.54 Å", "log10_prefactor": 14.4}, {"step": "IrO* → Ir(s) + O*, as at a kink, with no saddle by assumption", "reaction_energy_eV": {"rev-vdW-DF2": -0.83, "r²SCAN+rVV10": -0.92, "optB88-vdW": -0.75, "RPBE": -0.41}}, {"step": "CF3CO* + O* → CF3C(O)O*", "rev-vdW-DF2": [-0.32, 0.9, 3.4, 5.0, 6.2], "r²SCAN+rVV10": [-0.3, 1.0, 2.4, 4.2, 5.5], "optB88-vdW": [-0.33, 0.9, 3.5, 5.1, 6.3], "RPBE": [-0.57, 1.02, 2.1, 4.0, 5.3], "bonds_at_the_saddle": "C–O 1.92 Å", "log10_prefactor": 13.0}, {"step": "CO* + O* → CO2*", "times": "2", "rev-vdW-DF2": [0.8, 1.28, -0.9, 1.5, 3.2], "r²SCAN+rVV10": [0.99, 1.42, -2.3, 0.4, 2.2], "optB88-vdW": [0.75, 1.3, -1.0, 1.4, 3.0], "RPBE": [0.36, 1.35, -1.5, 1.0, 2.7], "bonds_at_the_saddle": "O–C 1.76 Å", "log10_prefactor": 12.8}, {"step": "CO2* → CO2(g)", "times": "2", "rev-vdW-DF2": [0.17, 0.17, 12.3, 12.5, 12.6], "r²SCAN+rVV10": [0.26, 0.26, 11.4, 11.7, 11.9], "optB88-vdW": [0.22, 0.22, 11.8, 12.0, 12.2], "RPBE": [-0.1, 0.0, 13.0, 13.1, 13.1], "log10_prefactor": 14.0}, {"step": "H* + O* → OH*", "rev-vdW-DF2": [0.26, 1.18, 1.0, 3.1, 4.6], "r²SCAN+rVV10": [0.29, 1.33, -0.6, 1.8, 3.5], "optB88-vdW": [0.25, 1.21, 0.7, 2.9, 4.4], "RPBE": [0.2, 1.17, 1.1, 3.2, 4.7], "bonds_at_the_saddle": "O–H 1.43 Å", "log10_prefactor": 13.5}, {"step": "2 OH* → H2O* + O*", "times": "1/2", "rev-vdW-DF2": [-0.49, 0.0, 13.0, 13.1, 13.1], "r²SCAN+rVV10": [-0.47, 0.0, 13.0, 13.1, 13.1], "optB88-vdW": [-0.48, 0.0, 13.0, 13.1, 13.1], "RPBE": [-0.58, 0.0, 13.0, 13.1, 13.1], "bonds_at_the_saddle": "O–H 1.23 Å, H–O 1.20 Å", "log10_prefactor": 13.1}, {"step": "H2O* → H2O(g)", "times": "1/2", "rev-vdW-DF2": [0.53, 0.53, 10.0, 10.8, 11.3], "r²SCAN+rVV10": [0.7, 0.7, 8.2, 9.3, 10.1], "optB88-vdW": [0.52, 0.52, 10.1, 10.9, 11.4], "RPBE": [0.08, 0.08, 13.0, 13.1, 13.1], "log10_prefactor": 15.5}]}, {"dose": "H2O2", "sum": "CC(CF3)O* + CF3C(O)O* + 15/2 H2O2(g) → 5 CO2(g) + 9/2 H2O(g) + 6 HF(g) + 7/2 O*", "steps": [{"step": "CC(CF3)O* → CF3CO* + C*", "rev-vdW-DF2": [-0.12, 0.64, 6.4, 7.6, 8.4], "r²SCAN+rVV10": [-0.22, 0.62, 6.6, 7.8, 8.6], "optB88-vdW": [-0.13, 0.65, 6.3, 7.5, 8.4], "RPBE": [-0.18, 0.63, 6.5, 7.7, 8.5], "bonds_at_the_saddle": "C–C 2.04 Å", "log10_prefactor": 13.3}, {"step": "H2O2(g) → H2O2*", "times": "15/2", "rev-vdW-DF2": [-0.66, 0.0, 5.1, 5.1, 5.1], "r²SCAN+rVV10": [-0.84, 0.0, 5.1, 5.1, 5.1], "optB88-vdW": [-0.66, 0.0, 5.1, 5.1, 5.1], "RPBE": [-0.08, 0.0, 2.8, 2.9, 2.9]}, {"step": "H2O2* → 2 OH*", "times": "15/2", "rev-vdW-DF2": [-2.38, 0.07, 12.1, 12.3, 12.4], "r²SCAN+rVV10": [-2.59, 0.11, 11.8, 12.0, 12.1], "optB88-vdW": [-2.38, 0.07, 12.2, 12.3, 12.4], "RPBE": [-2.07, 0.14, 11.4, 11.7, 11.8], "bonds_at_the_saddle": "O–O 1.58 Å", "log10_prefactor": 12.9}, {"step": "2 OH* → H2O* + O*", "times": "9/2", "values": "as above"}, {"step": "H2O* → H2O(g)", "times": "9/2", "values": "as above"}, {"step": "CF3C(O)O* → CF2C(O)O* + F*", "times": "2", "rev-vdW-DF2": [0.48, 1.44, -1.9, 0.7, 2.5], "r²SCAN+rVV10": [0.33, 1.49, -2.6, 0.2, 2.1], "optB88-vdW": [0.45, 1.39, -1.5, 1.0, 2.8], "RPBE": [0.95, 1.77, -5.6, -2.3, 0.0], "bonds_at_the_saddle": "C–F 2.08 Å", "log10_prefactor": 13.3}, {"step": "CF2C(O)O* → CFC(O)O* + F*", "times": "2", "rev-vdW-DF2": [-0.05, 0.46, 8.4, 9.3, 9.9], "r²SCAN+rVV10": [0.06, 0.58, 7.2, 8.3, 9.0], "optB88-vdW": [-0.09, 0.4, 9.0, 9.8, 10.3], "RPBE": [-0.25, 0.31, 10.1, 10.6, 11.0], "bonds_at_the_saddle": "C–F 1.74 Å", "log10_prefactor": 13.3}, {"step": "CFC(O)O* → CC(O)O* + F*", "times": "2", "rev-vdW-DF2": [-0.03, 0.57, 7.4, 8.4, 9.1], "r²SCAN+rVV10": [-0.07, 0.58, 7.2, 8.3, 9.0], "optB88-vdW": [-0.02, 0.55, 7.5, 8.5, 9.2], "RPBE": [-0.08, 0.59, 7.1, 8.2, 8.9], "bonds_at_the_saddle": "C–F 1.97 Å", "log10_prefactor": 13.4}, {"step": "CC(O)O* → CO2* + C*", "times": "2", "rev-vdW-DF2": [-0.21, 0.53, 8.1, 9.1, 9.8], "r²SCAN+rVV10": [-0.23, 0.52, 8.2, 9.2, 9.8], "optB88-vdW": [-0.26, 0.51, 8.3, 9.2, 9.9], "RPBE": [-0.51, 0.56, 7.8, 8.9, 9.6], "bonds_at_the_saddle": "C–C 2.01 Å", "log10_prefactor": 13.8}, {"step": "OH* + F* → HF* + O*", "times": "6", "rev-vdW-DF2": [-0.18, 0.0, 13.0, 13.1, 13.1], "r²SCAN+rVV10": [-0.05, 0.0, 13.0, 13.1, 13.0], "optB88-vdW": [-0.15, 0.0, 13.0, 13.1, 13.0], "RPBE": [-0.35, 0.01, 13.0, 12.9, 12.8], "bonds_at_the_saddle": "F–H 1.05 Å, H–O 1.40 Å", "log10_prefactor": 13.1}, {"step": "CF3CO* + O* → CF3C(O)O*", "values": "as above"}, {"step": "HF* → HF(g)", "times": "6", "rev-vdW-DF2": [0.17, 0.17, 11.9, 12.1, 12.2], "r²SCAN+rVV10": [0.22, 0.22, 11.3, 11.6, 11.7], "optB88-vdW": [0.19, 0.19, 11.7, 11.9, 12.0], "RPBE": [0.03, 0.03, 13.0, 13.1, 13.1], "log10_prefactor": 13.5}, {"step": "C* + O* → CO*", "times": "3", "rev-vdW-DF2": [-1.25, 1.87, -6.5, -3.0, -0.6], "r²SCAN+rVV10": [-1.18, 2.06, -8.5, -4.7, -2.0], "optB88-vdW": [-1.36, 1.87, -6.5, -3.0, -0.6], "RPBE": [-1.66, 1.83, -6.0, -2.6, -0.3], "bonds_at_the_saddle": "C–O 1.82 Å", "log10_prefactor": 13.4}, {"step": "CO* + O* → CO2*", "times": "3", "values": "as above"}, {"step": "CO2* → CO2(g)", "times": "5", "values": "as above"}]}]}, "competing_reactions": {"fastest_steps_of_each_reactant_and_ligand": {"Ir(hfac)(CO)2*": [{"step": "Ir(hfac)(CO)2* → Ir(hfac)(CO)* + CO*", "values": "as above"}, {"step": "Ir(hfac)(CO)2* → Ir(CO)2* + hfac*", "note": "Its top is the highest of several saddles.", "rev-vdW-DF2": [0.14, 0.85, 4.2, 5.8, 6.9], "r²SCAN+rVV10": [0.12, 0.81, 4.6, 6.1, 7.2], "optB88-vdW": [0.18, 0.87, 3.9, 5.6, 6.7], "RPBE": [-0.08, 0.88, 3.9, 5.5, 6.7], "bonds_at_the_saddle": "Ir–O 2.31 Å", "log10_prefactor": 13.3}, {"step": "Ir(hfac)(CO)2* → Ir(CF3C(O)CC(CF3)O)(CO)2* + H*", "rev-vdW-DF2": [-0.1, 1.06, 3.5, 5.3, 6.6], "r²SCAN+rVV10": [-0.16, 1.05, 3.7, 5.4, 6.7], "optB88-vdW": [0.01, 1.18, 2.2, 4.2, 5.6], "RPBE": [-0.15, 1.0, 4.1, 5.8, 7.0], "bonds_at_the_saddle": "C–H 1.47 Å", "log10_prefactor": 14.6}, {"step": "Ir(hfac)(CO)2* → Ir(hfac)(CO)2(g)", "rev-vdW-DF2": [2.85, 2.85, -10.7, -5.4, -1.8], "r²SCAN+rVV10": [3.62, 3.62, -18.9, -12.2, -7.5], "optB88-vdW": [2.84, 2.84, -10.7, -5.4, -1.7], "RPBE": [0.07, 0.07, 13.0, 13.1, 13.1], "log10_prefactor": 19.6}], "H2O2*": [{"step": "hfac* + H2O2* → Hhfac* + OOH*", "rev-vdW-DF2": [-0.07, 0.0, 13.0, 13.1, 13.1], "r²SCAN+rVV10": [-0.03, 0.0, 12.9, 12.8, 12.7], "optB88-vdW": [-0.08, 0.0, 13.0, 13.1, 13.1], "RPBE": [-0.07, 0.0, 13.0, 13.1, 13.1], "bonds_at_the_saddle": "O–H 1.25 Å, O–H 1.22 Å", "log10_prefactor": 13.1}, {"step": "H2O2* → 2 OH*", "values": "as above"}, {"step": "H2O2* → H2O2(g)", "rev-vdW-DF2": [0.66, 0.66, 9.1, 10.2, 10.9], "r²SCAN+rVV10": [0.84, 0.84, 7.1, 8.6, 9.5], "optB88-vdW": [0.66, 0.66, 9.0, 10.1, 10.9], "RPBE": [0.08, 0.08, 13.0, 13.1, 13.1], "log10_prefactor": 16.0}], "CO*": [{"step": "CO* → CO(g)", "rev-vdW-DF2": [2.18, 2.18, -6.5, -2.7, 0.0], "r²SCAN+rVV10": [2.43, 2.43, -9.2, -4.8, -1.8], "optB88-vdW": [2.13, 2.13, -6.0, -2.3, 0.4], "RPBE": [1.8, 1.8, -2.5, 0.7, 2.9], "log10_prefactor": 16.5}, {"step": "CO* → C* + O*", "rev-vdW-DF2": [1.25, 3.12, -20.5, -14.8, -10.8], "r²SCAN+rVV10": [1.18, 3.24, -21.8, -15.9, -11.8], "optB88-vdW": [1.36, 3.23, -21.7, -15.8, -11.7], "RPBE": [1.66, 3.49, -24.5, -18.1, -13.6], "bonds_at_the_saddle": "C–O 1.82 Å", "log10_prefactor": 12.6}], "hfac*": [{"step": "hfac* + H2O2* → Hhfac* + OOH*", "values": "as above"}, {"step": "hfac* → CHC(CF3)O* + CF3CO*", "values": "as above"}, {"step": "hfac* → CF3C(O)CC(CF3)O* + H*", "rev-vdW-DF2": [-0.09, 0.68, 7.6, 8.6, 9.4], "r²SCAN+rVV10": [-0.07, 0.7, 7.4, 8.5, 9.3], "optB88-vdW": [-0.1, 0.78, 6.6, 7.8, 8.6], "RPBE": [-0.44, 0.65, 7.9, 8.9, 9.6], "bonds_at_the_saddle": "C–H 1.54 Å", "log10_prefactor": 14.6}]}, "the_precursor_alone": {"about": "One dose and purge of the precursor on the clean face at 400 °C, in rev-vdW-DF2's simulation.", "gases_given_off_less_taken_up_per_nm2": {"CO(g)": 6.2, "Ir(hfac)(CO)2(g)": -3.1, "CF3CHO(g)": 2.1, "H2(g)": 0.48, "CO2(g)": 0.32, "HF(g)": 0.11, "O2(g)": 0.1}, "left_on_each_nm2": {"CF*": 4.5, "CF3C(O)CC(CF3)O*": 1.1, "O*": 0.77, "CC(CF3)O*": 0.41, "CF3CO*": 0.15}, "one_of_its_routes": "Ir(hfac)(CO)2(g) → Ir(s) + CF3C(O)CC(CF3)O* + 2 CO(g) + 1/2 H2(g)", "steps": [{"step": "Ir(hfac)(CO)2(g) → Ir(hfac)(CO)2*", "values": "as above"}, {"step": "Ir(hfac)(CO)2* → Ir(hfac)(CO)* + CO*", "values": "as above"}, {"step": "Ir(hfac)(CO)* → Ir(CO)* + hfac*", "note": "Its top is the highest of several saddles.", "rev-vdW-DF2": [0.27, 0.68, 5.7, 6.9, 7.8], "r²SCAN+rVV10": [0.24, 0.67, 5.9, 7.1, 7.9], "optB88-vdW": [0.35, 0.74, 5.1, 6.4, 7.4], "RPBE": [0.34, 0.74, 5.1, 6.4, 7.4], "bonds_at_the_saddle": "Ir–O 3.19 Å", "log10_prefactor": 13.0}, {"step": "hfac* → CF3C(O)CC(CF3)O* + H*", "values": "as above"}, {"step": "Ir(CO)* → Ir* + CO*", "rev-vdW-DF2": [0.11, 0.48, 7.4, 8.2, 8.8], "r²SCAN+rVV10": [0.08, 0.45, 7.6, 8.4, 9.0], "optB88-vdW": [0.12, 0.52, 6.9, 7.9, 8.5], "RPBE": [0.26, 0.73, 4.7, 6.0, 7.0], "bonds_at_the_saddle": "Ir–C 2.27 Å", "log10_prefactor": 12.4}, {"step": "CO* → CO(g)", "times": "2", "values": "as above"}, {"step": "2 H* → H2*", "times": "1/2", "rev-vdW-DF2": [0.96, 1.01, 4.0, 6.0, 7.3], "r²SCAN+rVV10": [1.18, 1.19, 2.2, 4.4, 6.0], "optB88-vdW": [0.88, 0.95, 4.7, 6.5, 7.8], "RPBE": [0.77, 0.93, 4.9, 6.7, 7.9], "bonds_at_the_saddle": "H–H 0.76 Å", "log10_prefactor": 14.9}, {"step": "H2* → H2(g)", "times": "1/2", "rev-vdW-DF2": [0.05, 0.05, 11.1, 11.0, 11.0], "r²SCAN+rVV10": [0.06, 0.06, 11.0, 10.9, 10.9], "optB88-vdW": [0.06, 0.06, 11.0, 10.9, 10.9], "RPBE": [-0.02, 0.0, 11.8, 11.6, 11.5], "log10_prefactor": 11.4}, {"step": "Ir* → Ir(s)", "reaction_energy_eV": {"rev-vdW-DF2": -1.83, "r²SCAN+rVV10": -1.93, "optB88-vdW": -1.73, "RPBE": -1.72}}]}, "by_thermodynamics": {"about": "Each reactant's most favourable overall reaction by itself or with the film, whatever its rate, among the calculated solids and this network's gases, by rev-vdW-DF2's free energy at 300 °C.", "Ir(hfac)(CO)2": {"reaction": "Ir(hfac)(CO)2(g) → Ir(s) + 15/4 C(s) + 5/4 CF4(g) + 2 CO2(g) + HF(g)", "electronic energy, and free energy at 200, 300 and 400 °C with each gas at 1 bar, in eV": {"rev-vdW-DF2": [-3.37, -5.46, -5.87, -6.27], "r²SCAN+rVV10": [-3.36, -5.46, -5.87, -6.27], "optB88-vdW": [-3.18, -5.28, -5.68, -6.08], "RPBE": [-3.02, -5.12, -5.53, -5.93]}, "agreement": "The functionals agree on the sign at 300 °C, where they differ by up to 0.34 eV, or 6% of its mean size."}, "H2O2": {"reaction": "1/2 Ir(s) + H2O2(g) → 1/2 IrO2(s) + H2O(g)", "electronic energy, and free energy at 200, 300 and 400 °C with each gas at 1 bar, in eV": {"rev-vdW-DF2": [-2.42, -2.28, -2.25, -2.22], "r²SCAN+rVV10": [-2.63, -2.5, -2.47, -2.43], "optB88-vdW": [-2.54, -2.4, -2.37, -2.34], "RPBE": [-2.03, -1.9, -1.87, -1.83]}, "agreement": "The functionals agree on the sign at 300 °C, where they differ by up to 0.60 eV, or 27% of its mean size."}}, "decomposition_in_the_gas": {"method": "Single points in Gaussian bases in our DFT code, on PBE0-D3(BJ) structures, for the single steps that a search with the learned potential OrbMol-v2 found likeliest. Saddles have transition-state theory's rates, and bonds that break without one a ceiling, from rejoining at every collision. The rates are for 10 Pa of the vapour in 100 Pa of N2, and are forward ones alone, so less is lost where the products rejoin. Surfaces, chains and routes of several steps aren't counted, and can be far faster. Against 5 measured rates of silanes' and aluminium alkyls' eliminations at high pressure, the rates were off by a mean factor of 18.1 in ωB97M-V, 19.8 in PBE0-D3(BJ) and 86.0 in r²SCAN-D4. As free-energy barriers, in ωB97M-V, 8 differences between them of over 0.2 eV (0.68 on average) were 29% off, and 100% had the right sign. So ωB97M-V missed our pass mark (tenfold, with differences under 50% off and 85% right in sign). No transition metal's rate was checked, nor the slowing at low pressure. These rates aren't in the simulation.", "Ir(hfac)(CO)2": {"fastest_at_400_°C": "Ir(hfac)(CO)2 → Ir(hfac)(CO) + CO", "log10 of a ceiling on the calculated channels' forward rate per second at 200, 300 and 400 °C": {"ωB97M-V": [-11.9, -6.6, -2.9], "PBE0-D3(BJ)": [-14.6, -9.0, -4.9], "r²SCAN-D4": [-12.3, -7.7, -4.5], "ωB97M(2)": [-13.8, -8.2, -4.3], "CCSD(T)": [-13.0, -7.5, -3.6]}}, "H2O2": {"fastest_at_400_°C": "H2O2 → 2 OH", "doubts": ["The total lacks H2O2 → H2 + O2, which has no rate but may be faster."], "log10 of a ceiling on the calculated channels' forward rate per second at 200, 300 and 400 °C": {"ωB97M-V": [-11.9, -8.1, -5.5], "PBE0-D3(BJ)": [-11.1, -7.5, -4.9], "r²SCAN-D4": [-10.5, -7.0, -4.5], "ωB97M(2)": [-12.1, -8.3, -5.6], "CCSD(T)": [-11.5, -7.8, -5.2]}}}}, "simulated_growth": {"about": "Simulated every 25 °C. Growth is the metal's atoms a nm² in the last cycle, and counts from 0.15. It's unlimited, as in chemical vapour deposition, if it's over 30 or if a dose of the precursor by itself still deposits over a quarter as much after 200 to 1,900 s of it, on the shared steps, which lack any traps or routes that this cycle's add. That deposit may then still be changing, by tenfold or more. What one reactant deposits otherwise is named at about that share, and etching is a net loss of the metal. Such rates assume an endless supply of gas. Self-limited growth needn't be saturated, since the cycle may clear the residues that stop a reactant by itself. A window is where growth is self-limited, the metal's share of the deposit is within 9 at.% of the film's, the precursor doesn't go on depositing with its residues, and no foreign solid is named. One is named only if it's favoured at the end of every dose (in unlimited growth, of the precursor's), among the elements and the incomplete set of compounds, nearly all binary, that were calculated. The face also has to hold over one atom a nm² of each of its foreign elements, even if only in whole ligands, so a solid may be favoured within a window too. Of several, the one that gains most for each of its atoms is named, though another may be more stable. All four functionals put every checked deposition from a halide, a carbonyl or RuO4 too far uphill, by about half of its enthalpy's mean size, so a lack of growth, or etching, may be false even where they agree.", "doubt": "The precursor's carbon has no sink in the model's main runs, so any that stays shuts the face, and limits the growth by assumption. A lack of deposition by the precursor alone, or a window's upper end, is therefore no sign that it's stable. In the other limit, if its carbon can also become graphite with no barrier, which may be too easy, the precursor alone still stops up to 650 °C in rev-vdW-DF2. Other residues, or fragments that don't reach bare C, can still shut the face, so that is no sign of stability either. IrO2 or IrO3 leaves as fast as its vapour pressure in the model allows at 325 to 600 and 650 °C in rev-vdW-DF2; 500 to 650 °C in r²SCAN+rVV10; 325 to 650 °C in optB88-vdW. That rate is an upper bound, and the pressure can be several powers of ten off, so any etching, onset or end of growth there is unsure. Up to 400 °C the film is etched as IrO3 in only some functionals (400 °C in rev-vdW-DF2; 100 to 400 °C in RPBE), so that may be their error. At 100 °C that gas's vapour pressure is about 1e-16 Pa in rev-vdW-DF2, 1e-25 Pa in r²SCAN+rVV10, 1e-17 Pa in optB88-vdW and 1e3 Pa in RPBE.", "rev-vdW-DF2": {"outcomes": {"50 to 100 °C": "no growth of Ir, with solid C favoured", "125 to 200 °C": "no growth of Ir, with solid IrO2 favoured", "225 °C": "self-limited growth, with solid C favoured", "250 to 375 °C": "self-limited growth", "400 to 650 °C": "etching"}, "°C": [100, 150, 200, 250, 300, 350, 400], "Ir in a cycle": [0, 0, 0, 2.1, 2.4, 1.9, -3.3], "Ir from the precursor alone, with no sink for its carbon": [0, 0.011, 0, 0, 0, 0, 0], "Ir from the precursor alone, if its residues can form solids, and its carbon graphite, with no barrier": [0, 0.013, 0, 0, 0, 0, 0], "C left in broken ligands by its first dose": [6.0, 6.3, 6.9, 11, 12, 12, 11], "at_200_°C_where_the_cycles_give_no_growth": {"left_on_each_nm2": {"O*": 12, "CF3C(O)O*": 5.4, "IrO3*": 0.061}, "most_limiting_step": "CF3C(O)O* → CF2C(O)O* + F*, in the dose and purge of H2O2. Its barrier on the bare face is 1.44 eV. Made ten times faster both ways, it raises the growth a few cycles later from 0.00036 to 1.2, the most of 28 tried that pile up no residue. Over the last 20 of 200 more cycles the mean growth is 1.2 with that haste, and 0.00036 without."}}, "r²SCAN+rVV10": {"outcomes": {"50 to 150 °C": "no growth of Ir, with solid C favoured", "175 to 225 °C": "no growth of Ir, with solid IrO2 favoured", "250 to 575 °C": "self-limited growth", "600 to 650 °C": "etching"}, "°C": [100, 150, 200, 250, 300, 350, 400], "Ir in a cycle": [0, 0, 0, 1.0, 2.3, 2.4, 2.4], "Ir from the precursor alone, with no sink for its carbon": [0, 0, 0, 0, 0, 0, 0], "Ir from the precursor alone, if its residues can form solids, and its carbon graphite, with no barrier": [0, 0, 0.0057, 0, 0, 0, 0], "C left in broken ligands by its first dose": [6.8, 6.3, 6.6, 8.8, 12, 12, 12], "at_225_°C_where_the_cycles_give_no_growth": {"left_on_each_nm2": {"O*": 14, "CF3C(O)O*": 5.4}, "most_limiting_step": "CF3C(O)O* → CF2C(O)O* + F*, in the dose and purge of H2O2. Its barrier on the bare face is 1.49 eV. Made ten times faster both ways, it raises the growth a few cycles later from 0.00011 to 0.0024, the most of 32 tried that pile up no residue. Over the last 20 of 200 more cycles the mean growth is 0.0023 with that haste, and 0.00011 without."}}, "optB88-vdW": {"outcomes": {"50 to 100 °C": "no growth of Ir, with solid C favoured", "125 to 150 °C": "no growth of Ir, with solid IrO2 favoured", "175 °C": "no growth of Ir, with solid C favoured", "200 °C": "self-limited growth, with solid IrO2 favoured", "225 °C": "self-limited growth, with solid C favoured", "250 to 400 °C": "self-limited growth", "425 to 650 °C": "etching"}, "°C": [100, 150, 200, 250, 300, 350, 400], "Ir in a cycle": [0, 0, 0.38, 2.2, 2.5, 2.8, 1.9], "Ir from the precursor alone, with no sink for its carbon": [0, 0.016, 0, 0, 0, 0, 0], "Ir from the precursor alone, if its residues can form solids, and its carbon graphite, with no barrier": [0, 0.018, 0, 0, 0, 0, 0], "C left in broken ligands by its first dose": [6.4, 6.5, 7.6, 12, 13, 13, 12], "at_175_°C_where_the_cycles_give_no_growth": {"left_on_each_nm2": {"O*": 7.2, "CF3C(O)O*": 5.4, "IrO3*": 1.7}, "most_limiting_step": "CF3C(O)O* → CF2C(O)O* + F*, in the dose and purge of H2O2. Its barrier on the bare face is 1.39 eV. Made ten times faster both ways, it raises the growth a few cycles later from 6.3e-05 to 0.0012, the most of 29 tried that pile up no residue. Over the last 20 of 200 more cycles the mean growth is 0.00091 with that haste, and 6.3e-05 without."}}, "RPBE": {"outcomes": {"50 to 75 °C": "no growth of Ir", "100 to 650 °C": "etching"}, "°C": [100, 150, 200, 250, 300, 350, 400], "Ir in a cycle": [-0.36, -2.2, -8.8, -26, -62, -120, -220], "Ir from the precursor alone, with no sink for its carbon": [0, 0, 0, 0, 0, 0, 0], "Ir from the precursor alone, if its residues can form solids, and its carbon graphite, with no barrier": [0, 0, 0, 0, 0, 0, 0], "C left in broken ligands by its first dose": [0, 0, 0, 0, 0, 0, 0], "at_75_°C_where_the_cycles_give_no_growth": {"left_on_each_nm2": {"O*": 7.4, "IrO2*": 0.25}}}, "rev-vdW-DF2, if every adsorbate crowds every other": {"50 to 300 °C": "no growth of Ir, with solid C favoured", "325 °C": "etching, with solid IrO2 favoured", "350 °C": "self-limited growth, with solid C favoured", "375 °C": "self-limited growth", "400 to 650 °C": "etching"}}, "one_simulated_cycle": {"about": "Cycle 3 of rev-vdW-DF2's simulation at 325 °C, on each nm². Only the largest amounts are given.", "doses": [{"dose": "Ir(hfac)(CO)2", "gases_given_off_less_taken_up": {"CO2(g)": 4.5, "Ir(hfac)(CO)2(g)": -2.4, "CO(g)": 0.94, "H2(g)": 0.67, "HF(g)": 0.52, "H2O(g)": 0.2, "CF3CHO(g)": 0.16}, "left_after_its_purge": {"CF*": 2.8, "CF3C(O)O*": 2.3, "O*": 2.2, "CC(CF3)O*": 1.1}}, {"dose": "H2O2", "gases_given_off_less_taken_up": {"H2O2(g)": -46, "H2O(g)": 40, "O2(g)": 14, "HF(g)": 12, "CO2(g)": 10, "CF2O(g)": 0.92, "IrO3(g)": 0.12}, "left_after_its_purge": {"O*": 8.8}}]}, "simulated_window_up_to_400_°C": {"rev-vdW-DF2": "250 to 375 °C", "r²SCAN+rVV10": "250 to 400 °C", "optB88-vdW": "250 to 400 °C", "RPBE": "none", "agreement": "The functionals disagree on whether there is one.", "rev-vdW-DF2, if every adsorbate crowds every other": "375 °C", "rev-vdW-DF2, if the steps whose tops weren't found have no barrier": "250 to 375 °C", "what the precursor's own deposition leaves of each window if its carbon can also become graphite with no barrier": {"rev-vdW-DF2": "250 to 375 °C", "r²SCAN+rVV10": "250 to 400 °C", "optB88-vdW": "250 to 400 °C"}, "caveat": "Within rev-vdW-DF2's window, a long dose of the precursor by itself favours solid C. It might go on decomposing on that solid, which the model can't show, so a real window may end far lower.", "solids_within_a_cycle": "At 325 °C rev-vdW-DF2 favours solid C after Ir(hfac)(CO)2, by 1.04 eV an atom; and IrO2 after H2O2, by 0.42 eV an atom. The model keeps such atoms on top, for another dose to remove, so a real film may be less pure, or that solid.", "self-limited growth, without the window's other conditions": {"rev-vdW-DF2": "225 to 375 °C", "r²SCAN+rVV10": "250 to 400 °C", "optB88-vdW": "200 to 400 °C", "RPBE": "none"}}}